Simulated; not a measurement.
{"material": "GdB₂ on GaN(000-1)", "family": "contacts to nitride semiconductors", "design": {"semiconductor": "GaN", "face": "(000-1)", "contact": "GdB2"}, "name": "GdB₂ on GaN(000-1)", "semiconductor": "GaN", "semiconductor_face": "(000-1)", "contact": "GdB2", "contact_structure": "relaxed from COD 1510702", "contact_space_group": "P6/mmm", "spin": "none, so any magnetic order is left out", "terminating_element": null, "segregated_element": null, "method": "Periodic cells of alternating semiconductor and contact, each with two interfaces and its own orientation of the contact, which takes the strain. The learned potential PET-MAD chose each cell's endings and arrangement. Our DFT code then relaxed all but the semiconductor's middle in r²SCAN (PAW, 480 eV). That build's own runs of the bulk crystals set its energies and levels against tables of the crystals' lattices, energies of formation and HSE06 band edges. A barrier joins r²SCAN's Fermi level to the bulk's HSE06 band edges through the electrostatic potential in that middle, with spin–orbit coupling in the valence edge. It is the named face's, and the interface energy is the mean of that face's and the opposite one's. The interface energy is against the bulk semiconductor and the strained contact, whose strain energy is the learned potential's, at the chemical potentials given, which are in the middle of any range that is left free, and against the pure element for any added atoms. That with no reservoir has each cell at the potentials that favour it least, of those that the two crystals allow. A relaxation has settled once its forces are under 0.12 eV/Å and the next step promises under 0.03 eV, or once they are under 0.35 eV/Å and two steps have gained under 0.03 eV.", "check_against_measurements": {"summary": "This method failed its comparison with measurements on such contacts. Against published electron barriers of 13 contacts on GaN and AlN, it was 1.16 eV off (root mean square), though studies of n-type and p-type layers differ by more than that among themselves. Within one study, the difference between two contacts was 1.00 eV off, which is worse than the 0.42 eV of predicting none. AlGaN₂, BN, most compounds and interface energies are unchecked. That comparison came before the search was made to favour stoichiometric faces, and a rerun of most of its cases was still worse than predicting none. The calculated gaps of GaN and AlN are 3.15 and 5.61 eV, against a measured 3.43 (Liu et al., MRS Proceedings) and 6.02 (Physical Review B 82, 075208, 2010). So these values are this method's, and aren't known to be a real contact's.", "properties": {}}, "notes": ["on this polar face the barrier is rough, as the potential's slope in the semiconductor's middle is followed in a straight line to the face", "the 4f electrons of Gd are held in the core, as for a trivalent atom", "every interface is clean and at 0 K; the search lets the outer 3 to 4 Å of each crystal mix, which for a reactive metal can take up most or all of the contact, as that may be only 11 Å thick", "the search is short and can miss the lowest arrangement, and the barriers have no image lowering or band bending", "the k-mesh is shifted to leave out the zone's centre, so states at a band's very edge aren't sampled; a negative barrier means that the Fermi level lies in the band, and its size is rough", "VASP supplied the band edges' small steps from the k-mesh to the true extrema, and the spin–orbit shift", "the learned potential was given Y in place of Gd", "in choosing the cells, any more or less N than a stoichiometric face has was priced at whichever end of the semiconductor's range of chemical potentials favours it least", "the search could add or remove outer atoms, so the element that meets the contact needn't be the one that usually ends this face"], "caution": "Some of these results are doubtful; see the notes after them.", "electron_barrier_eV": -0.17, "hole_barrier_eV": 3.33, "hse06_band_gap_eV": 3.15, "interface_energy_J_per_m2": -0.01, "interface_energy_with_no_reservoir_J_per_m2": 1.21, "values_are": "means over the cells", "cells_without_a_result": 0, "barrier_standard_error_eV": 0.27, "barrier_standard_error_is": "from the 0.27 eV by which such a contact's cells usually scatter", "chemical_potentials_against_the_elements_eV": {"Ga": -0.65, "N": -0.65, "Gd": -0.84, "B": -0.42}, "cells": [{"contact_face": "(0001)", "contact_strains_percent": [-3.8, -3.8], "area_angstrom2": 26.4, "formula": "B18Ga26Gd13N27", "electron_barrier_eV": -0.17, "hole_barrier_eV": 3.33, "interface_energy_J_per_m2": -0.01, "rough_electron_barrier_at_the_opposite_face_eV": 1.1, "k_mesh": [6, 6, 1], "largest_force_eV_per_angstrom": 0.105, "relaxation_settled": true, "thickest_mixed_layer_angstrom": 1.1, "contact_atoms": 31, "contact_atoms_over_3.6_angstrom_from_the_semiconductors": 24, "structure_from_the_learned_potential": {"lattice_angstrom": [[4.783, 2.761, 0.0], [-4.783, 2.761, 0.0], [-1.593, -0.885, 37.828]], "species": ["B", "B", "B", "B", "B", "B", "Gd", "Gd", "Gd", "N", "N", "N", "Ga", "Ga", "Gd", "Ga", "Ga", "N", "N", "N", "Ga", "Ga", "Ga", "Ga", "N", "N", "N", "Ga", "Ga", "Ga", "N", "N", "N", "Ga", "Ga", "Ga", "N", "N", "N", "Ga", "Ga", "Ga", "N", "N", "N", "Ga", "Ga", "Ga", "N", "N", "N", "Ga", "Ga", "Ga", "N", "N", "N", "Ga", "Ga", "Ga", "N", "N", "N", "Gd", "Gd", "Gd", "B", "B", "B", "B", "B", "B", "Gd", "Gd", "Gd", "B", "B", "B", "B", "B", "B", "Gd", "Gd", "Gd"], "cartesian_positions_angstrom": [[-1.586, 4.573, -15.482], [1.601, 4.574, -15.481], [0.009, 1.813, -15.481], [3.198, 3.652, -15.464], [-3.18, 3.652, -15.462], [0.009, 3.652, -15.462], [1.599, 2.733, -13.558], [0.012, 5.494, -13.559], [-1.586, 2.739, -13.56], [-1.589, 4.512, -11.912], [1.546, 4.609, -11.906], [0.059, 1.849, -11.91], [-3.183, 3.659, -10.902], [0.005, 3.659, -10.904], [3.196, 3.653, -10.735], [-3.19, 3.679, -8.218], [-0.002, 3.678, -8.218], [1.555, 2.737, -7.488], [4.818, 2.736, -7.486], [-1.596, 2.804, -7.486], [3.188, 3.679, -7.912], [-1.594, 2.783, -5.497], [0.02, -0.011, -5.497], [1.576, 2.75, -5.5], [-3.188, 3.681, -4.875], [3.188, 3.681, -4.912], [0.0, 3.681, -4.875], [-3.188, 3.682, -2.917], [3.188, 3.682, -2.917], [0.0, 3.682, -2.917], [-1.594, 2.761, -2.277], [0.0, 0.0, -2.277], [1.594, 2.761, -2.277], [-1.594, 2.761, -0.32], [0.0, 0.0, -0.32], [1.594, 2.761, -0.32], [-3.188, 3.682, 0.32], [3.188, 3.682, 0.32], [0.0, 3.682, 0.32], [-3.188, 3.682, 2.277], [3.188, 3.682, 2.277], [0.0, 3.682, 2.277], [-1.594, 2.761, 2.917], [0.0, 0.0, 2.917], [1.594, 2.761, 2.917], [-1.593, 2.765, 4.852], [0.001, 0.004, 4.852], [1.595, 2.765, 4.852], [-3.188, 3.684, 5.519], [3.188, 3.685, 5.519], [0.0, 3.685, 5.519], [-0.001, 3.686, 7.441], [-1.594, 0.925, 7.441], [1.594, 0.926, 7.441], [-1.595, 2.766, 8.116], [1.594, 2.767, 8.116], [0.0, 0.004, 8.116], [-1.592, 2.769, 10.018], [1.596, 2.769, 10.018], [0.002, 0.007, 10.018], [0.001, 3.689, 10.807], [-1.593, 0.928, 10.807], [1.596, 0.928, 10.807], [-1.591, 4.606, 12.597], [0.003, 1.845, 12.597], [1.598, 4.606, 12.597], [1.6, 2.765, 14.464], [-4.777, 2.765, 14.464], [-1.588, 2.765, 14.464], [0.005, 3.686, 14.473], [-1.59, 0.925, 14.473], [-3.184, 3.686, 14.473], [0.005, 1.847, 16.454], [-3.183, 1.846, 16.454], [-1.589, 4.608, 16.454], [-1.586, 0.927, 18.416], [0.008, 3.688, 18.416], [-3.181, 3.688, 18.416], [-4.774, 2.766, 18.417], [1.603, 2.766, 18.417], [-1.586, 2.766, 18.417], [0.007, 1.848, 20.385], [-3.181, 1.848, 20.385], [-1.587, 4.609, 20.385]]}, "structure_relaxed_in_r2scan": {"lattice_angstrom": [[4.783, 2.761, 0.0], [-4.783, 2.761, 0.0], [-1.594, -0.912, 38.186]], "species": ["B", "B", "B", "B", "B", "B", "Gd", "Gd", "Gd", "N", "N", "N", "Ga", "Ga", "Gd", "Ga", "Ga", "N", "N", "N", "Ga", "Ga", "Ga", "Ga", "N", "N", "N", "Ga", "Ga", "Ga", "N", "N", "N", "Ga", "Ga", "Ga", "N", "N", "N", "Ga", "Ga", "Ga", "N", "N", "N", "Ga", "Ga", "Ga", "N", "N", "N", "Ga", "Ga", "Ga", "N", "N", "N", "Ga", "Ga", "Ga", "N", "N", "N", "Gd", "Gd", "Gd", "B", "B", "B", "B", "B", "B", "Gd", "Gd", "Gd", "B", "B", "B", "B", "B", "B", "Gd", "Gd", "Gd"], "cartesian_positions_angstrom": [[-1.592, 4.585, -15.551], [1.595, 4.588, -15.55], [0.003, 1.827, -15.55], [3.19, 3.673, -15.564], [-3.186, 3.672, -15.552], [0.002, 3.672, -15.552], [1.603, 2.75, -13.626], [-0.004, 5.511, -13.626], [-1.592, 2.742, -13.627], [-1.592, 4.485, -11.884], [1.503, 4.647, -11.883], [0.095, 1.886, -11.883], [-3.187, 3.673, -10.917], [0.002, 3.673, -10.918], [3.19, 3.672, -10.76], [-3.188, 3.679, -8.243], [0.0, 3.679, -8.243], [1.551, 2.734, -7.461], [4.827, 2.734, -7.461], [-1.594, 2.81, -7.46], [3.188, 3.68, -7.928], [-1.594, 2.786, -5.51], [0.022, -0.014, -5.51], [1.572, 2.747, -5.51], [-3.188, 3.681, -4.855], [3.189, 3.681, -4.892], [0.0, 3.681, -4.855], [-3.188, 3.682, -2.917], [3.188, 3.682, -2.917], [0.0, 3.682, -2.917], [-1.594, 2.761, -2.277], [0.0, 0.0, -2.277], [1.594, 2.761, -2.277], [-1.594, 2.761, -0.32], [0.0, 0.0, -0.32], [1.594, 2.761, -0.32], [-3.188, 3.682, 0.32], [3.188, 3.682, 0.32], [0.0, 3.682, 0.32], [-3.188, 3.682, 2.277], [3.188, 3.682, 2.277], [0.0, 3.682, 2.277], [-1.594, 2.761, 2.917], [0.0, 0.0, 2.917], [1.594, 2.761, 2.917], [-1.594, 2.764, 4.86], [0.001, 0.003, 4.86], [1.595, 2.764, 4.861], [-3.188, 3.685, 5.508], [3.189, 3.685, 5.508], [0.001, 3.685, 5.508], [0.001, 3.688, 7.45], [-1.593, 0.926, 7.45], [1.595, 0.926, 7.45], [-1.593, 2.767, 8.095], [1.596, 2.767, 8.094], [0.001, 0.006, 8.095], [-1.592, 2.769, 10.033], [1.596, 2.769, 10.033], [0.002, 0.008, 10.033], [0.002, 3.691, 10.757], [-1.592, 0.93, 10.757], [1.596, 0.93, 10.757], [-1.592, 4.594, 12.684], [0.003, 1.833, 12.684], [1.597, 4.594, 12.684], [1.597, 2.756, 14.559], [-4.78, 2.756, 14.56], [-1.592, 2.756, 14.56], [0.002, 3.678, 14.568], [-1.592, 0.916, 14.568], [-3.186, 3.678, 14.568], [0.003, 1.836, 16.591], [-3.186, 1.836, 16.591], [-1.592, 4.598, 16.591], [-1.592, 0.898, 18.601], [0.003, 3.66, 18.601], [-3.186, 3.66, 18.601], [-4.78, 2.774, 18.604], [1.597, 2.774, 18.606], [-1.592, 2.774, 18.604], [0.002, 1.837, 20.611], [-3.186, 1.836, 20.611], [-1.591, 4.598, 20.611]]}}], "notes_on_the_results": {"notes": ["at electron barriers under 0.29 eV the Fermi level is inside r²SCAN's own conduction band, whose electrons may hold the barrier up", "a negative interface energy may mean that the two crystals gain by reacting, or may come from where a free chemical potential was put in its range. The barrier is that of the arrangements found, and another search could give a different one", "the search could add or remove atoms at the chemical potentials given, as if from a reservoir, and the interface energy includes what that gained; had the two crystals been their only source, with pure elements left over, the same cells would give 1.21 J/m², or less if those elements reacted in turn", "the bulk lattices, and any relaxation that isn't's, with its printed forces, are from older builds, which hold a lanthanide's 4f shell in the core by other PAW files: pslibrary's, with an added f projector"]}, "run_times": ["structure search with the learned potential PET-MAD, 2 runs (84 to 195 atoms): 369 to 681 s each on 16 vCPUs (Intel Xeon).", "r²SCAN relaxation in our DFT code (84 atoms): 775 s on 16 vCPUs (AMD EPYC).", "r²SCAN single point of a contact's cell in our DFT code (84 atoms): 46 s on 16 vCPUs (AMD EPYC).", "r²SCAN single point of the bulk semiconductor in our DFT code (4 atoms): 3 s on 16 vCPUs (AMD EPYC).", "r²SCAN single points of the bulk references in our DFT code, 4 runs (2 to 12 atoms): 4 to 6 s each on 8 vCPUs (AMD EPYC).", "r²SCAN single points of the bulk references in our DFT code, 2 runs (2 to 4 atoms): 5 to 7 s each on 16 vCPUs (AMD EPYC)."]}